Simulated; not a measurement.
{"material": "HfO2 with Pr on 18.8% of the cation sites and compensating vacancies on 4.69% of the O sites, stress-free", "wanted": "its permittivity, stiffness and piezoelectric constants", "series": ["HfO2 with 6 X on cation sites and 3 anion vacancies, in a cell of 32 formula units, stress-free: the element X changes", "Fluorite oxides with 6 Pr on cation sites and 3 anion vacancies, in a cell of 32 formula units, stress-free: the host changes", "HfO2 with 2n Pr on cation sites and n anion vacancies, in a cell of 32 formula units, stress-free: the number n changes"], "method": "Plane-wave PAW DFT in our DFT code, at 0 K, in a neutral periodic cell of 32 formula units, Hf26Pr6O61, with a smooth cutoff centred at 570 eV (510 in HSE06). Structures were searched with the learned potential PET-MAD, and relaxed on the forces of r²SCAN+rVV10. The cations are in one fixed quasi-random arrangement. Vacancies and guest anions are on the lowest sites that a search of each stress-free phase found. The search for the tetragonal phase leans against forms in which Hf and Zr lose their eighth bond, so such a form can lie lower. The cell's edges are relaxed and its angles held, but for the monoclinic one. The 4f shell of Pr is held in the core. Values in r²SCAN, PBEsol, LDA and HSE06 are each relaxed again in that functional, on its own lattice. Gaps are between the last filled and the first empty level on four k-points that include Γ, after a search for lower electronic states. Optical permittivities and Born charges are by perturbation theory, on k-points that our DFT code refines. The ions' harmonic response, the stiffness and the Berry phases are by finite differences on the k-point (¼, ¼, ¼), and in HSE06 on those four points.", "definitions": "Permittivities are relative and at fixed strain, stiffnesses are at fixed field, and piezoelectric constants are the proper ones. All are those of one domain, with no part from moving walls, hopping defects or a change of phase. Axes 1, 2 and 3 are x, y and z, which lie along or near each cell's a, b and c. In the polar phase a is the long axis, and c points along the polarisation as counted from the fluorite structure. The tetragonal phase has a cell like the fluorite's, and its fourfold axis is that of its largest shift, which is usually a. d33f is along c, with the plane across it clamped. A mean is a third of the trace. The effective polar frequency is that at which one vibration with all the Born charges' strength would give the ions' part of the permittivity. The shifts are means along axis 3, for a field or a strain along it, and linearity is tested only there. Coordinations are Hoppe's effective ones.", "known_errors": ["Mean errors of r²SCAN+rVV10 against measurements at room temperature, with marks that were set beforehand: monoclinic and polar fluorites' static permittivity, 17% on 4 values (mark 25%); bulk yttria-stabilised zirconia's static permittivity, 21% on 4 values (mark 20%) and 44% on 1 change with doping, which misses; doped tetragonal and cubic films' static permittivity, 41% on 6 values (mark 25%), which misses; yttria-stabilised zirconia's optical permittivity, 9% on 1 value (mark 10%).", "For HfO2 and its alloys alone, the sizes were off by these amounts: static permittivity −31 to +145% (8 values).", "For ZrO2 and its alloys alone, the sizes were off by these amounts: static permittivity −11 to +27% (6 values); optical permittivity +9% (1 value).", "Laboratories differ by up to about half on these permittivities. Stiffnesses, piezoelectric constants, strained films and uncompensated vacancies weren't checked against measurements.", "Against denser k-meshes, in one or two doped cells, the semilocal permittivities, stiffnesses and e33 moved by 0.2% at most, and the shears' e by under 2%, but the one k-point splits tetragonal HfO2's two equal principal values by up to 6%.", "In 16 polar cells VASP, along our DFT code's patterns of shifts, differed on average by 2.9% in the ions' part of ε33, 3.7% in e33 and 0.6% in C33.", "In 3 doped hafnias, the standard deviation between two or three quasi-random arrangements was 0 to 2% in the monoclinic phase's mean static permittivity, 1 to 5% in the polar one's, 18 to 39% in the tetragonal one's and 7 to 43% in e33.", "In 5 doped zirconias, the standard deviation between two or three quasi-random arrangements was 0 to 1% in the monoclinic phase's mean static permittivity, 1 to 10% in the polar one's, 2 to 7% in the tetragonal one's and 3 to 32% in e33."], "doubts": ["Some of these results are doubtful; see the notes after them."], "phases": {"polar orthorhombic (Pca2₁)": {"mean_static_permittivity": {"r²SCAN+rVV10": 22.9, "r²SCAN": 24.0, "PBEsol": 24.5, "LDA": 22.9, "HSE06": 23.3}, "static_permittivity_11_22_33": {"r²SCAN+rVV10": [21.7, 23.5, 23.6], "r²SCAN": [22.5, 24.7, 24.7], "PBEsol": [23.1, 25.4, 25.1], "LDA": [21.7, 23.7, 23.3], "HSE06": [21.6, 23.9, 24.3]}, "mean_optical_permittivity": {"r²SCAN+rVV10": 4.61, "r²SCAN": 4.58, "PBEsol": 4.99, "LDA": 5.01, "HSE06": 4.3}, "e33_C_per_m2": {"r²SCAN+rVV10": -0.85, "r²SCAN": -0.77, "PBEsol": -0.79, "LDA": -0.86, "HSE06": -0.77}, "e31_C_per_m2": {"r²SCAN+rVV10": -0.91, "r²SCAN": -1.15, "PBEsol": -0.88, "LDA": -0.66, "HSE06": -1.22}, "e32_C_per_m2": {"r²SCAN+rVV10": -0.6, "r²SCAN": -0.65, "PBEsol": -0.56, "LDA": -0.47, "HSE06": -0.63}, "e15_C_per_m2": {"r²SCAN+rVV10": 0.09, "r²SCAN": 0.06, "PBEsol": 0.09, "LDA": 0.12, "HSE06": 0.02}, "e24_C_per_m2": {"r²SCAN+rVV10": 0.41, "r²SCAN": 0.39, "PBEsol": 0.43, "LDA": 0.47, "HSE06": 0.32}, "d33_pm_per_V": {"r²SCAN+rVV10": -1.7, "r²SCAN": -1.2, "PBEsol": -1.6, "LDA": -2.0, "HSE06": -1.1}, "d31_pm_per_V": {"r²SCAN+rVV10": -1.9, "r²SCAN": -2.9, "PBEsol": -2.0, "LDA": -1.0, "HSE06": -3.2}, "d32_pm_per_V": {"r²SCAN+rVV10": -0.4, "r²SCAN": -0.4, "PBEsol": -0.3, "LDA": -0.1, "HSE06": -0.3}, "d15_pm_per_V": {"r²SCAN+rVV10": 1.4, "r²SCAN": 1.0, "PBEsol": 1.5, "LDA": 1.7, "HSE06": 0.4}, "d24_pm_per_V": {"r²SCAN+rVV10": 5.1, "r²SCAN": 4.9, "PBEsol": 5.7, "LDA": 6.0, "HSE06": 3.9}, "d33f_pm_per_V": {"r²SCAN+rVV10": -2.48, "r²SCAN": -2.26, "PBEsol": -2.35, "LDA": -2.45, "HSE06": -2.18}, "C11_C22_C33_GPa": {"r²SCAN+rVV10": [349, 361, 357], "r²SCAN": [332, 356, 354], "PBEsol": [337, 348, 346], "LDA": [368, 369, 364], "HSE06": [330, 360, 360]}, "C23_C13_C12_GPa": {"r²SCAN+rVV10": [136, 119, 136], "r²SCAN": [131, 111, 127], "PBEsol": [131, 116, 130], "LDA": [143, 131, 146], "HSE06": [129, 107, 123]}, "C44_C55_C66_GPa": {"r²SCAN+rVV10": [78, 71, 91], "r²SCAN": [76, 67, 88], "PBEsol": [73, 67, 86], "LDA": [79, 74, 93], "HSE06": [77, 67, 87]}, "Hill_bulk_and_shear_moduli_GPa": {"r²SCAN+rVV10": [205, 91], "r²SCAN": [197, 89], "PBEsol": [198, 87], "LDA": [215, 93], "HSE06": [196, 90]}, "gap_eV": {"r²SCAN+rVV10": 4.04, "r²SCAN": 4.11, "PBEsol": 3.57, "LDA": 3.52, "HSE06": 5.19}, "lattice_constants_A": {"r²SCAN+rVV10": [5.273, 5.124, 5.17], "r²SCAN": [5.29, 5.137, 5.185], "PBEsol": [5.266, 5.12, 5.165], "LDA": [5.218, 5.079, 5.122], "HSE06": [5.289, 5.14, 5.185]}, "what_explains_them_in_r²SCAN+rVV10": {"volume_per_cation_site_A3": 34.93, "density_g_per_cm3": 9.601, "by_element": {"Pr": {"coordination": 6.9, "bond_A": 2.394, "bader_charge_e": 2.22, "mean_born_charge_e": 4.15, "shift_against_O_pm_per_MV_per_cm": 1.07, "shift_against_O_pm_per_percent_of_strain": -1.47}, "Hf": {"coordination": 6.5, "bond_A": 2.129, "bader_charge_e": 2.71, "mean_born_charge_e": 5.12, "shift_against_O_pm_per_MV_per_cm": 0.81, "shift_against_O_pm_per_percent_of_strain": -0.55}, "O": {"coordination": 3.3, "bond_A": 2.152, "bader_charge_e": -1.37, "mean_born_charge_e": -2.59}}, "largest_shear_stress_that_the_held_shape_leaves_GPa": 0.8, "anions'_mean_polar_shift_A": 0.201, "vacancies'_and_guest_anions'_sites": [{"what": "anion vacancy", "bonded_sites": ["Hf", "Pr", "Pr"], "nearest_dopant_A": 2.1, "nearest_vacancy_A": 5.9}, {"what": "anion vacancy", "bonded_sites": ["Hf", "Hf", "Hf"], "nearest_dopant_A": 3.5, "nearest_vacancy_A": 2.7}, {"what": "anion vacancy", "bonded_sites": ["Hf", "Hf", "Hf"], "nearest_dopant_A": 4.3, "nearest_vacancy_A": 2.7}], "effective_polar_frequency_per_cm": 277, "ions'_part_of_the_permittivity_33": {"linear": 19.0, "between fields of ±1 MV/cm": 19.1}, "with_the_ions_clamped": {"e33_C_per_m2": 0.4, "C33_GPa": 411}, "ions'_part_of_e33_C_per_m2": {"linear": -1.25, "between strains of ±0.5%": -1.25}}}, "tetragonal (P4₂/nmc)": {"mean_static_permittivity": {"r²SCAN+rVV10": 28.3, "r²SCAN": 28.0, "PBEsol": 30.4, "LDA": 28.4, "HSE06": 27.0}, "static_permittivity's_principal_values": {"r²SCAN+rVV10": [24.9, 26.3, 33.8], "r²SCAN": [24.6, 26.8, 32.6], "PBEsol": [26.7, 28.5, 35.9], "LDA": [24.1, 28.0, 33.1], "HSE06": [24.1, 25.7, 31.2]}, "mean_optical_permittivity": {"r²SCAN+rVV10": 4.64, "r²SCAN": 4.61, "PBEsol": 5.03, "LDA": 5.06, "HSE06": 4.33}, "Hill_bulk_and_shear_moduli_GPa": {"r²SCAN+rVV10": [189, 79]}, "gap_eV": {"r²SCAN+rVV10": 4.39, "r²SCAN": 4.44, "PBEsol": 3.9, "LDA": 3.79, "HSE06": 5.61}, "lattice_constants_A": {"r²SCAN+rVV10": [5.188, 5.153, 5.164], "r²SCAN": [5.204, 5.168, 5.179], "PBEsol": [5.179, 5.147, 5.158], "LDA": [5.119, 5.109, 5.109], "HSE06": [5.201, 5.168, 5.178]}, "share_of_Hf_and_Zr_with_eight_bonds_of_those_that_vacancies_allow": {"r²SCAN+rVV10": 0.31, "r²SCAN": 0.25, "PBEsol": 0.31, "LDA": 0.25, "HSE06": 0.31}, "note": "In r²SCAN+rVV10 it's nearer to the cubic phase than to the tetragonal one.", "what_explains_them_in_r²SCAN+rVV10": {"volume_per_cation_site_A3": 34.52, "density_g_per_cm3": 9.715, "by_element": {"Pr": {"coordination": 7.4, "bond_A": 2.418, "bader_charge_e": 2.23, "mean_born_charge_e": 4.14, "shift_against_O_pm_per_MV_per_cm": 1.0}, "Hf": {"coordination": 6.5, "bond_A": 2.132, "bader_charge_e": 2.72, "mean_born_charge_e": 5.21, "shift_against_O_pm_per_MV_per_cm": 0.98}, "O": {"coordination": 3.3, "bond_A": 2.158, "bader_charge_e": -1.38, "mean_born_charge_e": -2.63}}, "largest_shear_stress_that_the_held_shape_leaves_GPa": 0.8, "anions'_mean_tetragonal_shift_along_a_b_c_A": [0.05, 0.01, 0.07], "vacancies'_and_guest_anions'_sites": [{"what": "anion vacancy", "bonded_sites": ["Hf", "Hf", "Hf", "Pr"], "nearest_dopant_A": 2.2, "nearest_vacancy_A": 3.7}, {"what": "anion vacancy", "bonded_sites": ["Hf", "Hf", "Hf", "Hf"], "nearest_dopant_A": 4.3, "nearest_vacancy_A": 5.8}, {"what": "anion vacancy", "bonded_sites": ["Hf", "Hf", "Hf", "Pr"], "nearest_dopant_A": 2.2, "nearest_vacancy_A": 3.7}], "effective_polar_frequency_per_cm": 247, "ions'_part_of_the_permittivity_33": {"linear": 23.3, "between fields of ±1 MV/cm": 23.3}}}, "monoclinic (P2₁/c)": {"mean_static_permittivity": {"r²SCAN+rVV10": 18.6, "r²SCAN": 18.9, "PBEsol": 19.3, "LDA": 18.5, "HSE06": 18.1}, "static_permittivity's_principal_values": {"r²SCAN+rVV10": [16.4, 18.7, 20.7], "r²SCAN": [16.6, 19.0, 21.0], "PBEsol": [17.0, 19.5, 21.4], "LDA": [16.3, 18.7, 20.7], "HSE06": [16.1, 18.1, 20.0]}, "mean_optical_permittivity": {"r²SCAN+rVV10": 4.47, "r²SCAN": 4.43, "PBEsol": 4.82, "LDA": 4.85, "HSE06": 4.15}, "Hill_bulk_and_shear_moduli_GPa": {"r²SCAN+rVV10": [163, 78]}, "gap_eV": {"r²SCAN+rVV10": 4.42, "r²SCAN": 4.45, "PBEsol": 3.94, "LDA": 3.92, "HSE06": 5.5}, "lattice_constants_A": {"r²SCAN+rVV10": [5.326, 5.19, 5.248], "r²SCAN": [5.353, 5.214, 5.259], "PBEsol": [5.328, 5.198, 5.243], "LDA": [5.271, 5.149, 5.202], "HSE06": [5.358, 5.227, 5.257]}, "what_explains_them_in_r²SCAN+rVV10": {"angles_deg": [90.0, 90.0, 97.4], "volume_per_cation_site_A3": 35.97, "density_g_per_cm3": 9.322, "by_element": {"Pr": {"coordination": 6.5, "bond_A": 2.369, "bader_charge_e": 2.21, "mean_born_charge_e": 4.13, "shift_against_O_pm_per_MV_per_cm": 0.68}, "Hf": {"coordination": 6.3, "bond_A": 2.119, "bader_charge_e": 2.7, "mean_born_charge_e": 5.02, "shift_against_O_pm_per_MV_per_cm": 0.57}, "O": {"coordination": 3.2, "bond_A": 2.141, "bader_charge_e": -1.37, "mean_born_charge_e": -2.55}}, "largest_shear_stress_that_the_held_shape_leaves_GPa": 0.4, "vacancies'_and_guest_anions'_sites": [{"what": "anion vacancy", "bonded_sites": ["Hf", "Hf", "Pr"], "nearest_dopant_A": 2.1, "nearest_vacancy_A": 2.9}, {"what": "anion vacancy", "bonded_sites": ["Hf", "Hf", "Pr"], "nearest_dopant_A": 2.2, "nearest_vacancy_A": 2.9}, {"what": "anion vacancy", "bonded_sites": ["Hf", "Hf", "Pr"], "nearest_dopant_A": 2.2, "nearest_vacancy_A": 6.3}], "effective_polar_frequency_per_cm": 309, "ions'_part_of_the_permittivity_33": {"linear": 14.1, "between fields of ±1 MV/cm": 14.1}}}}, "changes": {"from": "HfO2, stress-free", "the polar phase's mean static permittivity": {"r²SCAN+rVV10": 2.0, "r²SCAN": 2.4, "PBEsol": 2.2, "LDA": 1.8, "HSE06": 2.5, "methods_agree_on_the_sign": "yes"}, "the polar phase's e33, in C/m²": {"r²SCAN+rVV10": 0.55, "r²SCAN": 0.5, "PBEsol": 0.55, "LDA": 0.61, "HSE06": 0.53, "methods_agree_on_the_sign": "yes"}, "the polar phase's d33 with its plane clamped, in pm/V": {"r²SCAN+rVV10": 0.94, "r²SCAN": 0.84, "PBEsol": 1.07, "LDA": 1.19, "HSE06": 0.93, "methods_agree_on_the_sign": "yes"}, "the tetragonal phase's mean static permittivity": {"r²SCAN+rVV10": -51.3, "r²SCAN": -94.1, "PBEsol": -55.0, "LDA": -27.8, "HSE06": -54.3, "methods_agree_on_the_sign": "yes"}, "the monoclinic phase's mean static permittivity": {"r²SCAN+rVV10": 1.3, "r²SCAN": 1.3, "PBEsol": 1.1, "LDA": 1.0, "HSE06": 1.1, "methods_agree_on_the_sign": "yes"}}, "r²SCAN+rVV10_structure_of_the_polar_phase": {"cell_A": [[10.547, 0.0, 0.0], [0.0, 10.249, 0.0], [0.0, 0.0, 10.34]], "fractional_positions": {"Pr": "0.9835 0.0057 0.0046; 0.7604 0.4840 0.7361; 0.4855 0.7709 0.7372; 0.5120 0.4929 0.4887; 0.5012 0.2427 0.2437; 0.2650 0.4943 0.7424", "Hf": "0.9852 0.9868 0.5153; 0.0176 0.7502 0.7570; 0.0177 0.7580 0.2543; 0.9819 0.4956 0.0015; 0.9980 0.4871 0.4980; 0.0193 0.2556 0.7548; 0.0142 0.2667 0.2519; 0.7646 0.9864 0.7519; 0.7659 0.9896 0.2662; 0.7379 0.7752 0.0207; 0.7445 0.7493 0.5029; 0.7691 0.4886 0.2471; 0.7315 0.2624 0.9992; 0.7636 0.2465 0.4840; 0.4810 0.9915 0.9932; 0.5004 0.9760 0.4754; 0.5114 0.7540 0.2366; 0.4848 0.4924 0.0039; 0.5086 0.2529 0.7695; 0.2385 0.9954 0.7576; 0.2596 0.9934 0.2571; 0.2289 0.7615 0.0064; 0.2331 0.7655 0.5013; 0.2642 0.5008 0.2470; 0.2307 0.2713 0.0110; 0.2398 0.2565 0.4843", "O": "0.8544 0.8400 0.8745; 0.8837 0.8468 0.6292; 0.8737 0.8612 0.3840; 0.8707 0.8549 0.1438; 0.9361 0.5870 0.8264; 0.8478 0.5926 0.5518; 0.9373 0.5925 0.3116; 0.8130 0.5963 0.0629; 0.8741 0.3362 0.8791; 0.8965 0.3440 0.6149; 0.8792 0.3653 0.3728; 0.8835 0.3646 0.1246; 0.9279 0.0865 0.8024; 0.8238 0.0841 0.5807; 0.9102 0.1138 0.3519; 0.8025 0.1129 0.1137; 0.6183 0.8841 0.8860; 0.6318 0.9123 0.6140; 0.6186 0.8602 0.3720; 0.6296 0.9079 0.1346; 0.6271 0.6446 0.6205; 0.6760 0.6347 0.3422; 0.5749 0.6652 0.0686; 0.6137 0.3851 0.8799; 0.6361 0.3193 0.6162; 0.6485 0.3673 0.3627; 0.6352 0.3993 0.1185; 0.6778 0.1458 0.8219; 0.6436 0.1051 0.3842; 0.5629 0.1602 0.0419; 0.3439 0.8750 0.8850; 0.3603 0.9173 0.6068; 0.3755 0.8574 0.3671; 0.3854 0.8641 0.1249; 0.4584 0.5785 0.8334; 0.3574 0.6416 0.5793; 0.4312 0.5938 0.3002; 0.3197 0.6032 0.0708; 0.3722 0.3432 0.8846; 0.3830 0.3022 0.6212; 0.3556 0.3729 0.3740; 0.3698 0.3726 0.1228; 0.4232 0.0827 0.8114; 0.3817 0.1102 0.4009; 0.3284 0.1072 0.1058; 0.1095 0.8898 0.8704; 0.1255 0.8772 0.6309; 0.1164 0.8996 0.3832; 0.1390 0.8919 0.1384; 0.1805 0.6677 0.8392; 0.0954 0.6387 0.5867; 0.1822 0.6642 0.3316; 0.0617 0.6665 0.0774; 0.1112 0.3867 0.8818; 0.1302 0.3711 0.6122; 0.1225 0.3928 0.3698; 0.1282 0.4110 0.1263; 0.1723 0.1517 0.8523; 0.1172 0.1220 0.5986; 0.1620 0.1533 0.3274; 0.0765 0.1770 0.0918"}}, "notes_on_the_results": {"doubts": ["In every method the polar cell lies 29 to 33% of the way from the pure phase to the tetragonal phase, so its piezoelectric constants can be far from an undistorted one's.", "In every method the tetragonal cell has distorted with the cell's own period, and only 25 to 31% of the Hf and Zr that could have eight bonds keep them. That can halve its permittivity."]}, "run_times": ["one phase's search with PET-MAD, and its r²SCAN+rVV10 relaxations in our DFT code, 6 runs (93 atoms): 1,754 to 8,286 s each on 8 vCPUs (AMD EPYC, AMD EPYC 9755, Intel Xeon).", "r²SCAN+rVV10 relaxations and responses to fields and strains, for 3 phases, in our DFT code (93 atoms): 3,698 s on 16 vCPUs (AMD EPYC).", "the phases relaxed again in r²SCAN, in our DFT code, with steps from PET-MAD (93 atoms): 222 s on 8 vCPUs (AMD EPYC 9755).", "r²SCAN relaxations and responses to fields and strains, for 3 phases, in our DFT code (93 atoms): 3,996 s on 16 vCPUs (Intel Xeon Platinum 8488C).", "the phases relaxed again in PBEsol, in our DFT code, with steps from PET-MAD (93 atoms): 288 s on 8 vCPUs (AMD EPYC 9755).", "PBEsol relaxations and responses to fields and strains, for 3 phases, in our DFT code (93 atoms): 2,122 s on 16 vCPUs (AMD EPYC 9755).", "the phases relaxed again in LDA, in our DFT code, with steps from PET-MAD (93 atoms): 288 s on 8 vCPUs (AMD EPYC 9755).", "LDA relaxations and responses to fields and strains, for 3 phases, in our DFT code (93 atoms): 2,014 s on 16 vCPUs (Intel Xeon 6975P-C).", "HSE06 relaxations and responses to fields and strains, for 3 phases, in our DFT code (93 atoms): 499 s on one H100."]}